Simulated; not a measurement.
{"formula": "Sc3CoSi3", "space_group": "C2/m", "property": "band gap", "method": {"name": "HSE06, without phonons or spin–orbit coupling", "program": "dft", "known_error": "In our tests HSE06 closed several narrow gaps, of up to 0.3 eV, and an optical one of 0.75 eV. A zero can also be false where the real crystal has a lower symmetry."}, "notes": ["The remaining notes are on the crystal's structure and ground state.", "r²SCAN can give a metal moments that are too large, or that the real one lacks, and can choose the wrong order."], "caution": "The crystal's structure or ground state is in some doubt; see the notes after the results.", "values": {"band_gap_eV": 0.0, "sizes_of_the_largest_moments_within_atomic_spheres_μB": {"Co": 1.22}}, "structure": {"cell": {"a": 9.833, "b": 3.969, "c": 12.745, "beta": 110.63}, "sites": [["Sc", "4i", 0.025, 0, 0.3799], ["Sc", "4i", 0.0991, 0, 0.9194], ["Sc", "4i", 0.2443, 0, 0.2271], ["Co", "4i", 0.2535, 0, 0.5862], ["Si", "4i", 0.3644, 0, 0.4541], ["Si", "4i", 0.3812, 0, 0.9241], ["Si", "4i", 0.4533, 0, 0.7592]], "relaxed_in": "r²SCAN", "starting_structure": "a calculated one from the Open Quantum Materials Database"}, "ground_state": {"method": "r²SCAN", "program": "dft", "energy_above_hull_meV_per_atom": 0, "band_gap_eV": 0.0, "magnetic_order": "antiferromagnetic", "kind_of_order_is_decided_in_this_method": false}, "notes_on_the_results": {"notes": ["The remaining notes are on the crystal's structure and ground state.", "Learned potentials relaxed some other structures of this formula and put them higher, and DFT didn't calculate them, so one may still be lower.", "The magnetic order is undecided, since the lowest states are too close to rank with confidence."]}, "run_times": {"this_property": ["HSE06 single point with band energies (28 atoms, 49 k-points, bands at 10 k-points, spin-polarised): 2.0 min on 32 vCPUs (AMD EPYC).", "HSE06 single point (28 atoms, 49 k-points, spin-polarised): 70 s on 32 vCPUs (AMD EPYC).", "Together these used 1.7 vCPU-hours."]}}